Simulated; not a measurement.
{"formula": "Ba6Co25S27", "space_group": "P-1", "property": "band gap", "method": {"name": "HSE06, without phonons or spin–orbit coupling", "program": "dft", "known_error": "In our tests on 44 magnetic insulators of 3d metals, HSE06 missed the measured gap, mostly an edge of absorption, by 0.7 eV on average, and was usually too wide."}, "notes": ["HSE06 can open a false gap in a magnetic chalcogenide, pnictide or intermetallic compound of V, Cr, Fe, Co or Ni that is really a metal, or make a real gap far too wide: in one of our tests three times the measured one.", "The remaining notes are on the crystal's structure and ground state.", "r²SCAN's large moments can open a gap in a chalcogenide or pnictide of Fe, Co or Ni that is really a metal, as FeSe is, though a real gap may also be over twice as wide.", "r²SCAN can choose the wrong magnetic order, or give one to a crystal that really has none.", "r²SCAN puts the magnetic metals Cr, Fe and Co too low in energy beside many of their compounds, so this crystal's energy above the hull may be too high."], "caution": "Some of these results are doubtful; see the notes after them.", "structure": {"cell": {"a": 10.113, "b": 10.195, "c": 10.224, "alpha": 90.34, "beta": 90.41, "gamma": 90.46}, "sites": [["Ba", "2i", 0.1942, 0.495, 0.4968], ["Ba", "2i", 0.499, 0.5015, 0.1958], ["Ba", "2i", 0.4987, 0.8049, 0.5038], ["Co", "1a", 0, 0, 0], ["Co", "2i", 0.1231, 0.1282, 0.3701], ["Co", "2i", 0.1264, 0.1308, 0.6373], ["Co", "2i", 0.1271, 0.3569, 0.1292], ["Co", "2i", 0.1268, 0.6324, 0.1305], ["Co", "2i", 0.1392, 0.3505, 0.8635], ["Co", "2i", 0.1386, 0.6481, 0.8703], ["Co", "2i", 0.1404, 0.871, 0.3546], ["Co", "2i", 0.1409, 0.8658, 0.6481], ["Co", "2i", 0.3554, 0.8595, 0.1265], ["Co", "2i", 0.357, 0.1374, 0.8699], ["Co", "2i", 0.3623, 0.875, 0.8695], ["Co", "2i", 0.3651, 0.1242, 0.1301], ["S", "1h", 0.5, 0.5, 0.5], ["S", "2i", 0.0007, 0.9988, 0.2374], ["S", "2i", 0.0047, 0.7652, 0.0021], ["S", "2i", 0.0062, 0.5002, 0.7542], ["S", "2i", 0.0073, 0.7544, 0.4983], ["S", "2i", 0.2361, 0.0003, 0.9978], ["S", "2i", 0.2426, 0.0009, 0.5018], ["S", "2i", 0.2444, 0.4984, 0.9999], ["S", "2i", 0.2709, 0.2681, 0.2709], ["S", "2i", 0.279, 0.7187, 0.2762], ["S", "2i", 0.2824, 0.2752, 0.7169], ["S", "2i", 0.2846, 0.72, 0.7243], ["S", "2i", 0.4995, 0.7591, 0.9955], ["S", "2i", 0.4991, 0.9944, 0.2441]], "relaxed_in": "r²SCAN", "starting_structure": "a measured one from the Crystallography Open Database"}, "values": {"band_gap_eV": 0.95, "gap_type": "direct", "valence_top_at": "Γ", "conduction_bottom_at": "Γ", "least_direct_gap_eV": 0.95}, "ground_state": {"method": "r²SCAN", "program": "dft", "energy_above_hull_meV_per_atom": 63, "band_gap_eV": 0.12, "magnetic_order": "ferrimagnetic"}, "notes_on_the_results": {"notes": ["Both edges belong to the minority spin.", "HSE06's state is the lower of two that were found with the d or f orbitals filled differently, by 9 meV per atom.", "The remaining notes are on the crystal's structure and ground state.", "The crystal's relaxation began in space group Pm-3m with 58 atoms in the primitive cell, and didn't keep that symmetry."]}, "run_times": {"this_property": ["HSE06 single point with band energies, 3 runs (58 atoms, 4 k-points, spin-polarised): from 2.0 min (bands at 1 k-point) to 3.8 min (bands at 7 k-points) on 32 vCPUs (AMD EPYC), summing to 8.5 min.", "PBEsol+U single point, 2 runs (58 atoms, 2 k-points, spin-polarised): 34 to 37 s each on 4 vCPUs (Intel Xeon).", "PBEsol+U search for the lowest filling of the orbitals (58 atoms, 2 k-points, spin-polarised, light settings): 6.0 min on 16 vCPUs (AMD EPYC).", "Together these used 6.2 vCPU-hours."]}}